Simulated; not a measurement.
{"formula": "MgTi2MnIr2Al2", "space_group": "P-4m2", "property": "relaxed structure and formation energy", "method": {"name": "r²SCAN", "program": "dft", "known_error": "On magnetic metals in our tests, it missed measured formation enthalpies by 0.08 eV per atom and volumes by 2% on average. Its competing phases and elements may have used any of our builds. Put on one zero, their energies agreed within 0.13 meV per atom in nine of ten, but about one magnetic run in fifty ended in another state."}, "notes": ["A learned potential took the relaxation's first steps, and DFT finished it. No distortion of lower symmetry was looked for, except any that an order of spins or orbitals brings, so the crystal may be unstable against one.", "The values with spin–orbit coupling rest on a further run, with no atom moved and the spins started along c. All the others leave it out.", "The hull is built from a list of measured and predicted phases of these elements, in the same method. Most of those were relaxed by a learned potential and then loosely by DFT, which in a few left the potential's cell as it was.", "In our tests the cohesive energies of 22 transition metals missed by 0.4 eV per atom on average, and a compound carries its elements' errors in proportion.", "The states at the Fermi level are averaged over about 0.1 eV.", "A label such as Ir1 counts that element's sites, in the structure's order.", "Our list of phases has no other structure of this formula, so none was compared.", "r²SCAN can give a metal moments that are too large, or that the real one lacks, and can choose the wrong order."], "values": {"formation_energy_eV_per_atom": -0.727, "energy_above_hull_meV_per_atom": 13, "cohesive_energy_eV_per_atom": 5.19, "band_gap_eV": 0.0, "states_at_fermi_level_per_eV_per_atom": 0.24, "unenhanced_sommerfeld_coefficient_mJ_per_K2_per_mol_of_atoms": 0.58, "density_g_per_cm3": 8.63, "volume_Å3_per_atom": 14.76, "magnetic_order": "antiferromagnetic", "kind_of_order_is_decided_in_this_method": true, "net_moment_μB_per_formula_unit": 0.0, "formation_energy_with_spin_orbit_eV_per_atom": -0.723, "band_gap_with_spin_orbit_eV": 0.0, "states_at_fermi_level_with_spin_orbit_per_eV_per_atom": 0.25, "dimensions_of_bonding": 3, "is_polar": false, "nearest_neighbours_Å": {"Ir–Al": 2.66, "Mn–Al": 2.66, "Ti–Ir": 2.66, "Ti–Mn": 2.66, "Mg–Ti": 2.7}, "neighbours": {"Mg": "4 Ti at 2.70 Å, 4 Al at 2.70 Å and 6 Ir (2 at 3.08 and 4 at 3.10 Å)", "Ti": "2 Mn at 2.66 Å, 4 Ir (2 at 2.66 and 2 at 2.70 Å), 2 Mg at 2.70 Å and 6 Al (1 at 3.01, 4 at 3.10 and 1 at 3.15 Å)", "Mn": "4 Al at 2.66 Å, 4 Ti at 2.66 Å and 6 Ir (2 at 3.08 and 4 at 3.10 Å)", "Ir1": "4 Ti at 2.70 Å, 4 Al at 2.70 Å, 2 Mn at 3.08 Å and 4 Mg at 3.10 Å", "Ir2": "4 Al at 2.66 Å, 4 Ti at 2.66 Å, 2 Mg at 3.08 Å and 4 Mn at 3.10 Å", "Al": "2 Mn at 2.66 Å, 4 Ir (2 at 2.66 and 2 at 2.70 Å), 2 Mg at 2.70 Å and 6 Ti (1 at 3.01, 4 at 3.10 and 1 at 3.15 Å)"}, "lowest_mixture_of_other_formulas": [{"formula": "TiMnIrAl", "space_group": "I-4m2", "share_of_atoms": 0.5, "formation_energy_eV_per_atom": -0.745, "structure_is_from": "OQMD"}, {"formula": "Ti13Ir8Al9", "space_group": "R3m", "share_of_atoms": 0.285, "formation_energy_eV_per_atom": -0.921, "structure_is_by_analogy": true}, {"formula": "Mg2IrAl", "space_group": "P6_3/mmc", "share_of_atoms": 0.152, "formation_energy_eV_per_atom": -0.562, "structure_is_from": "Alexandria"}, {"formula": "Mg44Ir7", "space_group": "F-43m", "share_of_atoms": 0.057, "formation_energy_eV_per_atom": -0.228, "structure_is_from": "the Materials Project"}, {"formula": "Ir2TiAl", "space_group": "I4/mmm", "share_of_atoms": 0.007, "formation_energy_eV_per_atom": -1.078, "structure_is_from": "OQMD"}], "energy_above_that_mixture_meV_per_atom": 13}, "structure": {"cell": {"a": 4.379, "c": 6.158}, "sites": [["Mg", "1a", 0, 0, 0], ["Ti", "2g", 0, 0.5, 0.2554], ["Mn", "1c", 0.5, 0.5, 0.5], ["Ir", "1b", 0.5, 0.5, 0], ["Ir", "1d", 0, 0, 0.5], ["Al", "2g", 0, 0.5, 0.7439]], "relaxed_in": "r²SCAN", "before_relaxation": {"source": "a calculated one from the Open Quantum Materials Database", "space_group": "P-4m2", "cell": {"a": 4.298, "c": 6.233}, "sites": [["Mg", "1a", 0, 0, 0], ["Ti", "2g", 0, 0.5, 0.2689], ["Mn", "1c", 0.5, 0.5, 0.5], ["Ir", "1b", 0.5, 0.5, 0], ["Ir", "1d", 0, 0, 0.5], ["Al", "2g", 0, 0.5, 0.7382]]}}, "notes_on_the_results": {"notes": ["The formation energy is relative to hcp Mg, ω-Ti (lower in r²SCAN than its usual form), antiferromagnetic δ-Mn (lower in r²SCAN than its usual form), fcc Ir and fcc Al.", "It has no gap, as the valence and conduction bands overlap, by at least 0.43 eV.", "With spin–orbit coupling it has no gap, as the valence and conduction bands overlap by at least 0.38 eV. Without it there is none, as they overlap by at least 0.43 eV. The two overlaps come from different k-points, so a change in them needn't all be the coupling's."]}, "run_times": {"relaxation_and_ground_state": ["The learned potential PET-OMat, first guess at the structure, which DFT may not use (8 atoms): 8 s on 4 vCPUs (Intel Xeon).", "r²SCAN single point, 9 runs (spin-polarised): from 12 s (8 atoms, 72 k-points) to 36 s (16 atoms, 200 k-points, light settings) on 4 vCPUs (AMD EPYC), summing to 3.5 min.", "r²SCAN single point, 3 runs (16 atoms, spin-polarised): from 17 s (256 k-points, light settings) to 19 s (360 k-points) on 16 vCPUs (AMD EPYC), summing to 55 s.", "r²SCAN relaxation, 2 runs (spin-polarised): 13 s (8 atoms, 360 k-points, 5 steps) and 17 s (16 atoms, 150 k-points, 4 steps) on 16 vCPUs (AMD EPYC).", "r²SCAN single point with band energies, 4 runs (16 atoms, 360 k-points, spin-polarised): from 26 s (bands at 17 k-points) to 60 s (bands at 308 k-points) on 16 vCPUs (AMD EPYC), summing to 2.5 min.", "r²SCAN single point with density of states (16 atoms, 5×5×5 k-mesh, 10×10×10 k-mesh for the density of states, spin-polarised): 23 s on 16 vCPUs (AMD EPYC).", "r²SCAN+SOC single point with density of states (16 atoms, 5×5×5 k-mesh, 10×10×10 k-mesh for the density of states): 61 s on 16 vCPUs (AMD EPYC).", "r²SCAN+SOC single point with band energies (16 atoms, 5×5×5 k-mesh, bands at 13 k-points): 24 s on 16 vCPUs (AMD EPYC).", "Together these used 1.8 vCPU-hours."]}}